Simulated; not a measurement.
{"formula": "C", "crystal": "diamond", "space_group": "Fd-3m", "property": "how much a point defect lowers the lattice thermal conductivity", "of": {"defect": "W between the atoms", "charge": 0, "unpaired_electrons": 0, "masses_amu": {"W": 183.8}, "1e20_per_cm3_as_percent_of_the_atoms": 0.056}, "series": ["Defects between the atoms in diamond, at a charge of 0, as scatterers of heat", "W between the atoms in diamond, at each charge, as a scatterer of heat", "W between the atoms in different crystals, at a charge of 0, as a scatterer of heat"], "method": {"programs": "VASP 6.6.1 for the forces, phono3py 4.13 for three-phonon scattering and the Boltzmann equation, FourPhonon 1.3 for four-phonon scattering, and our own scripts for the sum over the three lowest branches, isotope scattering (by Tamura's formula), relaxations, force constants and T-matrix", "steps": ["The defect's spin and starting structure were taken from a separate search of ours in VASP, among several structures. ", "It was relaxed in r²SCAN in supercells of 64 and 216 sites, and from r²SCAN's structure in HSE06 and in PBEsol in 64, each at that method's own lattice constants. Since one k-point can distort a defect in the small supercell, r²SCAN relaxed it there with 4 symmetric ones, and the force that one alone then leaves was taken out of the other two methods' relaxations. Its distances and stretching constants are given for the large supercell in r²SCAN, and for the small one in the other two.", "In each of those, force constants were calculated for the guest and its first neighbours, and for any far-moved or spin-bearing atoms and their neighbours, by moves of ±0.02 Å, with symmetry used for equivalent atoms. In r²SCAN's small supercell that was done for the nearest 24 atoms, out to about the second neighbours, and every method takes the outer ones' part from there. HSE06 and PBEsol take the change from the small supercell to the large one from r²SCAN. Further out, to about 7 Å, the change in the force constants comes from the defect's strain and the pure crystal's third-order constants.", "Each phonon's rate of scattering is the T-matrix's, which holds to all orders for one defect in an endless crystal (after Mingo and others, 2010). It's averaged over the defect's orientations, multiplied by the concentration, and added to the phonon's other rates. A rate that is given for a frequency is a weighted mean over the phonons within about 12% of it, each scaled to it as the fourth power (or within about 20% and as the square, for the pure crystal's). So near a sharp resonance it can be far from the rate at that very frequency. Mass and bonds interfere, so their separate parts don't add up to the whole. A resonance here is a frequency at which one scattering channel's phase shift rises through an odd multiple of π/2, where that channel scatters as strongly as it can. It may be sharp or very broad, and is counted only if the shift goes on by at least 0.1π before it falls back. The shifts are found with the crystal's spectrum smoothed over about 0.2% of its highest frequency, so a resonance that needs a sharper feature of that spectrum, such as a flat band's edge, isn't counted. In 200 tests on coarser grids of frequencies and wavevectors, 96% gave the same result within 3%. In the others the lowest resonance moved by up to 60%, or was found on only one grid.", "The pure crystal was relaxed in each method, at 0 K and with no thermal expansion. HSE06's was relaxed in r²SCAN with the hybrid's change in the forces and stress added, as found in a supercell of 64 atoms.", "Its harmonic force constants come from moving each atom by ±0.02 Å, in r²SCAN in a supercell of 216 atoms. HSE06's and PBEsol's are those, plus the method's own difference from r²SCAN in 64 atoms. Each supercell has one k-point, away from Γ, and a cutoff of 420 eV.", "Its third- and fourth-order constants were fitted to the forces in small, randomly shaken supercells, in r²SCAN and in PBEsol. HSE06 has no fit of its own. It takes r²SCAN's, with the third order multiplied by 1.06, the ratio of the two methods' cubic forces in one shaken supercell.", "The conductivity is the lattice's alone, with three-phonon, four-phonon and natural isotope scattering, and is a mean over directions unless one is named. Relaxation times were summed over a mesh of 29,791 wavevectors, except in the three lowest branches, which our own script summed over 6,000 distinct ones that crowd towards Γ. There the three- and four-phonon rates are interpolated, with the three-phonon ones near Γ calculated on meshes two and four times as fine. For longer waves than were calculated, both are taken to fall as the square of the frequency. What the full solution of the Boltzmann equation adds to the relaxation times' result was taken from a mesh of 9,261 wavevectors, and the tunnelling between branches was added."], "known_error": "This method missed our pass mark against measurements at 300 K. For 11 impurities that give few free carriers, r²SCAN's added thermal resistivity is typically off by a factor of 1.6, either way, where the mark was 1.5. The worst three are off by 2.5 to 3, and the conductivity itself typically by 22%. Of 21 pairs of their samples that differ clearly, 15 are in the right order. A twelfth impurity gave no result. No interstitial is in that check. The change in the force constants is cut off beyond the nearest atoms, in every method alike. Against r²SCAN's own forces for a frozen sound wave, on ten dopants, that put the bonds' part of the scattering off by about 10% in the middle of the acoustic band, and by a typical factor of 1.5 (2.7 at worst) at the lowest frequencies tested, either way. Against published calculations of 12 defects, r²SCAN's added resistivity is within 40% for nine. For three shallow dopants it's about two to four times smaller than theirs, which we haven't explained."}, "structure": {"host": {"sites_in_r²SCAN": [["C", "8a", 0.125, 0.125, 0.125]], "origin_choice": 2, "starting_structure": "a measured one from the Crystallography Open Database"}, "the_guest's_place_in_r²SCAN_as_fractions_of_the_cell": [0.91, 0.34, 0.417], "nearby_atoms_in_r²SCAN_in_Å_from_the_guest_with_x_along_a_and_y_in_the_plane_of_a_and_b": [["W", 0.0, 0.0, 0.0], ["C", -1.22, 1.22, -0.35], ["C", 0.96, 1.26, 0.96], ["C", -1.26, -0.96, 0.96], ["C", 0.94, -0.94, -1.32], ["C", -0.87, 0.87, -1.56], ["C", 1.7, -1.7, -0.2], ["C", 1.72, 0.17, 1.7], ["C", -0.17, -1.72, 1.7], ["C", 1.7, 1.96, -0.13], ["C", -1.96, -1.7, -0.13], ["C", -0.12, 1.99, 1.72], ["C", -1.99, 0.12, 1.72], ["C", 1.72, 0.1, -2.03], ["C", -0.1, -1.72, -2.03], ["C", 0.76, -0.76, 2.54]]}, "notes": {"on all the methods": ["These values are for this defect alone, spread at random, with no clusters or precipitates. The higher concentrations may be far more than the crystal can dissolve.", "Spin–orbit coupling is left out.", "In r²SCAN, the added resistivity at 1e20 per cm³ changes by 1.2% without the finest mesh of wavevectors, by relaxation times, and by under 0.1% if the second neighbours' own force constants come from the strain alone.", "In the small supercell, one k-point leaves a force of up to 0.33 eV/Å in r²SCAN on the structure that was relaxed with several. So the defect feels its periodic images strongly there, and the other methods' differences from r²SCAN are less sure.", "The pure crystal's own force constants and scattering rates were calculated once beforehand, in 65 core-hours, which the runs below leave out."]}, "run_times": ["r²SCAN relaxation in VASP (65 atoms): 212 s on 32 vCPUs (AMD EPYC).", "r²SCAN relaxation in VASP, 2 runs (65 to 217 atoms): 23 to 712 s each on 16 vCPUs (AMD EPYC, Intel Xeon).", "r²SCAN force constants in VASP, 8 runs (65 to 217 atoms): 1,195 to 2,552 s each on 16 vCPUs (AMD EPYC, Intel Xeon).", "the change in the force constants, and the supercell's stability, 8 runs: 1 to 3 s each on 4 vCPUs (AMD EPYC, Intel Xeon).", "the T-matrix, and the Boltzmann equation in phono3py, 3 runs: 268 to 420 s each on 16 vCPUs (AMD EPYC, Intel Xeon).", "the scattering's phase shifts, for any resonances, 3 runs: 82 to 96 s each on 16 vCPUs (AMD EPYC, Intel Xeon).", "HSE06 relaxation in VASP (65 atoms): 233 s on 16 vCPUs (AMD EPYC).", "HSE06 force constants in VASP (65 atoms): 4,026 s on 16 vCPUs (AMD EPYC).", "PBEsol relaxation in VASP (65 atoms): 31 s on 16 vCPUs (AMD EPYC).", "PBEsol force constants in VASP (65 atoms): 486 s on 16 vCPUs (AMD EPYC)."]}